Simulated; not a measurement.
{"material": "CoGa on ZnO(0001)", "family": "contacts to zinc oxide and gallium oxide", "design": {"semiconductor": "ZnO", "face": "(0001)", "contact": "CoGa"}, "name": "CoGa on ZnO(0001)", "semiconductor": "ZnO", "semiconductor_face": "(0001)", "contact": "CoGa", "contact_structure": "CsCl type", "contact_space_group": "Pm-3m", "spin": "collinear, started from parallel moments", "terminating_element": null, "segregated_element": null, "method": "Periodic cells of alternating semiconductor and contact, each with two interfaces and its own orientation of the contact, which takes the strain. The learned potential PET-MAD chose each cell's endings and arrangement. Our DFT code then relaxed all but the semiconductor's middle in r²SCAN (PAW, 480 eV). A barrier joins r²SCAN's Fermi level to the bulk's HSE06 band edges through the electrostatic potential in that middle, with spin–orbit coupling in the valence edge. It is the named face's, and the interface energy is the mean of that face's and the opposite one's. The interface energy is against the bulk semiconductor and the strained contact, whose strain energy is r²SCAN's, at the chemical potentials given, which are in the middle of any range that is left free, and against the pure element for any added atoms. What any stress in that crystal adds to their difference is taken out. The comparison with measurements doesn't test that strain energy. The interface energy with no reservoir has each cell at the potentials that favour it least, of those that the two crystals allow. A relaxation has settled once its forces are under 0.12 eV/Å and the next step promises under 0.03 eV, or once they are under 0.35 eV/Å and two steps have gained under 0.03 eV.", "check_against_measurements": {"summary": "This method failed its comparison with measurements on such contacts. Against published electron barriers of 28 contacts on ZnO and β-Ga₂O₃, it was 0.57 eV off (root mean square), and 0.28 eV too low on average. The difference between two contacts was 0.75 eV off, which is worse than the 0.25 eV of predicting none, as it makes barriers vary with the metal far more than measured ones do. Compounds and interface energies are unchecked. That comparison came before the search was made to favour stoichiometric faces, and a rerun of most of its cases was still worse than predicting none. The calculated gaps of ZnO and β-Ga₂O₃ are only 2.50 and 4.19 eV, against a measured 3.35 (as quoted in Allen's thesis, University of Canterbury, 2008) and 4.88 (as quoted by Mock et al., Physical Review B 96, 245205, 2017), so hole barriers are probably too low. So these values are this method's, and aren't known to be a real contact's.", "properties": {}}, "notes": ["on this polar face the barrier is rough, as the potential's slope in the semiconductor's middle is followed in a straight line to the face", "every interface is clean and at 0 K; the search lets the outer 3 to 4 Å of each crystal mix, which for a reactive metal can take up most or all of the contact, as that may be only 11 Å thick", "the search is short and can miss the lowest arrangement, and the barriers have no image lowering or band bending", "the k-mesh is shifted to leave out the zone's centre, so states at a band's very edge aren't sampled; a negative barrier means that the Fermi level lies in the band, and its size is rough", "VASP supplied the band edges' small steps from the k-mesh to the true extrema, and the spin–orbit shift", "in choosing the cells, any more or less O than a stoichiometric face has was priced at whichever end of the semiconductor's range of chemical potentials favours it least", "the search could add or remove outer atoms, so the element that meets the contact needn't be the one that usually ends this face"], "electron_barrier_eV": null, "hole_barrier_eV": null, "hse06_band_gap_eV": 2.5, "interface_energy_J_per_m2": 1.15, "interface_energy_with_no_reservoir_J_per_m2": 1.3, "values_are": "means over the cells", "cells_without_a_result": 2, "barrier_standard_error_eV": null, "barrier_standard_error_is": null, "chemical_potentials_against_the_elements_eV": {"Zn": -1.64, "O": -1.64, "Co": -0.18, "Ga": -0.18}, "cells": [{"contact_face": "(100)", "contact_strains_percent": [-0.6, -1.6], "area_angstrom2": 63.6, "formula": "Co32Ga39O61Zn61", "electron_barrier_eV": null, "hole_barrier_eV": null, "interface_energy_J_per_m2": 1.18, "rough_electron_barrier_at_the_opposite_face_eV": null, "k_mesh": [6, 2, 1], "largest_force_eV_per_angstrom": 0.073, "relaxation_settled": true, "thickest_mixed_layer_angstrom": 0.0, "contact_atoms": 71, "contact_atoms_over_3.6_angstrom_from_the_semiconductors": 54, "structure_from_the_learned_potential": {"lattice_angstrom": [[0.0, 5.61, 0.0], [-11.336, -2.805, 0.0], [4.578, 2.944, 36.473]], "species": ["Ga", "Ga", "Ga", "Ga", "Ga", "Ga", "Ga", "Ga", "Co", "Co", "Co", "Co", "Co", "Co", "Co", "Co", "Ga", "Ga", "Ga", "Ga", "Ga", "Ga", "Ga", "O", "O", "O", "O", "O", "O", "O", "Zn", "Zn", "Zn", "Zn", "Zn", "Zn", "Zn", "O", "O", "O", "O", "O", "O", "O", "Zn", "Zn", "Zn", "Zn", "Zn", "Zn", "Zn", "O", "O", "O", "O", "O", "O", "O", "Zn", "Zn", "Zn", "Zn", "Zn", "Zn", "Zn", "O", "O", "O", "O", "O", "O", "O", "Zn", "Zn", "Zn", "Zn", "Zn", "Zn", "Zn", "O", "O", "O", "O", "O", "O", "O", "Zn", "Zn", "Zn", "Zn", "Zn", "Zn", "Zn", "O", "O", "O", "O", "O", "O", "O", "Zn", "Zn", "Zn", "Zn", "Zn", "Zn", "Zn", "O", "O", "O", "O", "O", "O", "O", "Zn", "Zn", "Zn", "Zn", "Zn", "Zn", "Zn", "Zn", "Zn", "Zn", "Zn", "O", "O", "O", "O", "O", "O", "O", "Zn", "Zn", "Zn", "Zn", "Zn", "Zn", "Zn", "Zn", "O", "O", "O", "O", "O", "Ga", "Ga", "Ga", "Ga", "Ga", "Ga", "Ga", "Ga", "Co", "Co", "Co", "Co", "Co", "Co", "Co", "Co", "Ga", "Ga", "Ga", "Ga", "Ga", "Ga", "Ga", "Ga", "Co", "Co", "Co", "Co", "Co", "Co", "Co", "Co", "Ga", "Ga", "Ga", "Ga", "Ga", "Ga", "Ga", "Ga", "Co", "Co", "Co", "Co", "Co", "Co", "Co", "Co"], "cartesian_positions_angstrom": [[-4.853, 2.841, -15.658], [-1.987, 2.841, -15.617], [-7.716, 2.841, -15.617], [-7.696, 0.034, -15.582], [-2.007, 0.034, -15.58], [-10.514, 0.036, -15.556], [-10.518, 2.84, -15.555], [-4.853, 0.034, -15.499], [-6.29, 1.497, -14.212], [-3.414, 1.498, -14.214], [-3.416, 4.18, -14.206], [-6.289, -1.43, -14.207], [-0.612, 1.442, -14.076], [-0.608, 4.236, -14.076], [-9.094, -1.374, -14.073], [-9.09, 1.441, -14.071], [-4.854, 2.821, -12.791], [-7.271, 0.044, -12.702], [-2.44, 0.045, -12.702], [-1.995, 2.845, -12.709], [-7.711, 2.845, -12.707], [-10.665, 2.847, -12.674], [-10.38, 0.041, -12.675], [-4.856, 2.819, -10.834], [-6.62, 0.006, -10.824], [-3.091, 0.006, -10.822], [-1.688, 2.805, -10.777], [-8.023, 2.805, -10.775], [-9.859, -0.005, -10.765], [-11.188, 2.8, -10.765], [-4.857, -0.869, -10.293], [-8.21, -0.953, -10.098], [-1.504, 4.656, -10.097], [-3.286, 1.846, -10.103], [-6.426, 1.845, -10.102], [-0.101, 1.827, -10.065], [-9.612, 1.827, -10.063], [-4.856, -0.912, -8.299], [-8.112, -0.937, -8.159], [-1.599, 4.672, -8.158], [-6.46, 1.873, -8.164], [-3.251, 1.873, -8.165], [-0.02, 1.861, -8.13], [-9.691, 1.861, -8.128], [-6.461, -0.012, -7.536], [-3.252, -0.012, -7.536], [-4.856, 2.855, -7.531], [-8.073, 2.805, -7.482], [-1.64, 2.804, -7.482], [-9.728, -0.013, -7.476], [-11.321, 2.792, -7.475], [-9.716, -0.002, -5.53], [-6.47, -0.0, -5.576], [-8.088, 2.807, -5.535], [-3.246, -0.0, -5.576], [-4.858, 2.818, -5.573], [0.0, -0.002, -5.53], [-1.628, 2.806, -5.535], [-0.006, 1.871, -4.887], [-8.086, -0.93, -4.892], [-9.711, 1.871, -4.887], [-4.858, -0.932, -4.893], [-6.465, 1.865, -4.899], [-1.63, 4.68, -4.892], [-3.251, 1.865, -4.899], [0.0, 1.87, -2.929], [-8.097, -0.935, -2.929], [-9.716, 1.87, -2.929], [-4.858, -0.935, -2.929], [-6.478, 1.87, -2.929], [-1.619, 4.675, -2.929], [-3.239, 1.87, -2.929], [-9.716, 0.0, -2.296], [-6.478, 0.0, -2.296], [-8.097, 2.805, -2.296], [-3.239, 0.0, -2.296], [-4.858, 2.805, -2.296], [0.0, 0.0, -2.296], [-1.619, 2.805, -2.296], [-9.716, 0.0, -0.316], [-6.478, 0.0, -0.316], [-8.097, 2.805, -0.316], [-3.239, 0.0, -0.316], [-4.858, 2.805, -0.316], [0.0, 0.0, -0.316], [-1.619, 2.805, -0.316], [0.0, 1.87, 0.316], [-8.097, -0.935, 0.316], [-9.716, 1.87, 0.316], [-4.858, -0.935, 0.316], [-6.478, 1.87, 0.316], [-1.619, 4.675, 0.316], [-3.239, 1.87, 0.316], [0.0, 1.87, 2.296], [-8.097, -0.935, 2.296], [-9.716, 1.87, 2.296], [-4.858, -0.935, 2.296], [-6.478, 1.87, 2.296], [-1.619, 4.675, 2.296], [-3.239, 1.87, 2.296], [-9.716, 0.0, 2.929], [-6.478, 0.0, 2.929], [-8.097, 2.805, 2.929], [-3.239, 0.0, 2.929], [-4.858, 2.805, 2.929], [0.0, 0.0, 2.929], [-1.619, 2.805, 2.929], [-9.717, 0.022, 4.934], [-6.51, -0.024, 4.901], [-8.143, 2.81, 4.933], [-3.227, -0.003, 4.923], [-4.859, 2.793, 4.954], [0.025, 0.02, 4.937], [-1.588, 2.798, 4.921], [0.03, 1.877, 5.565], [-8.127, -0.934, 5.543], [-9.736, 1.856, 5.605], [-4.875, -0.908, 5.453], [-6.531, 1.846, 5.437], [-1.585, 4.672, 5.47], [-3.198, 1.87, 5.482], [-8.105, 2.813, 8.121], [-1.523, 2.848, 8.22], [-3.219, -0.044, 7.962], [-4.911, 2.798, 7.736], [-11.286, -0.911, 7.576], [-8.103, -0.949, 7.544], [-4.888, -0.876, 7.465], [-3.176, 1.866, 7.521], [-6.555, 1.809, 7.432], [-1.586, 4.681, 7.463], [-9.77, 1.828, 7.647], [-6.517, -0.022, 8.184], [-11.391, -2.75, 8.172], [-9.676, -0.094, 8.363], [-4.751, -1.083, 10.43], [-3.145, 2.043, 9.953], [-6.828, 2.091, 10.156], [-1.612, 4.111, 10.408], [-9.468, 2.089, 10.11], [-11.407, 2.614, 10.198], [-6.27, 0.163, 10.224], [-4.986, 2.773, 9.714], [-3.105, 0.01, 10.138], [-9.479, 0.155, 10.316], [-8.679, 2.996, 12.279], [-11.499, -2.567, 12.11], [-8.852, 0.082, 12.107], [-11.548, 0.127, 12.276], [-3.09, 2.945, 12.308], [-6.08, 0.23, 12.22], [-5.974, 2.984, 12.39], [-3.082, 0.269, 12.218], [-1.647, 1.541, 13.677], [-7.408, -1.179, 13.696], [-1.644, 4.429, 13.51], [-4.53, 4.447, 13.524], [-4.542, 1.556, 13.693], [-7.408, 1.529, 13.706], [-10.181, -1.242, 13.679], [-10.17, 1.577, 13.632], [-3.094, 3.0, 15.078], [-11.608, 0.189, 15.111], [-8.807, 0.179, 15.155], [-3.094, 0.157, 15.11], [-5.938, 0.168, 15.143], [-5.946, 2.992, 15.121], [-8.782, 2.973, 15.147], [-11.596, -2.653, 15.119], [-4.513, 4.376, 16.548], [-7.354, -1.229, 16.572], [-10.199, -1.232, 16.575], [-1.691, 1.578, 16.548], [-4.518, 1.582, 16.551], [-7.359, 1.579, 16.581], [-10.202, 1.576, 16.588], [-1.696, 4.375, 16.552], [-3.113, 2.977, 17.994], [-5.937, 2.98, 18.002], [-8.773, 2.98, 18.013], [-11.619, -2.63, 17.998], [-3.11, 0.176, 17.995], [-5.931, 0.175, 17.999], [-8.768, 0.173, 18.009], [-11.616, 0.172, 18.007], [-4.533, 4.378, 19.437], [-7.342, -1.224, 19.438], [-10.192, -1.217, 19.418], [-1.697, 1.588, 19.414], [-4.534, 1.58, 19.434], [-7.343, 1.572, 19.441], [-10.192, 1.564, 19.42], [-1.698, 4.369, 19.417]]}, "structure_relaxed_in_r2scan": {"lattice_angstrom": [[0.0, 5.61, 0.0], [-11.336, -2.805, 0.0], [4.578, 2.942, 36.543]], "species": ["Ga", "Ga", "Ga", "Ga", "Ga", "Ga", "Ga", "Ga", "Co", "Co", "Co", "Co", "Co", "Co", "Co", "Co", "Ga", "Ga", "Ga", "Ga", "Ga", "Ga", "Ga", "O", "O", "O", "O", "O", "O", "O", "Zn", "Zn", "Zn", "Zn", "Zn", "Zn", "Zn", "O", "O", "O", "O", "O", "O", "O", "Zn", "Zn", "Zn", "Zn", "Zn", "Zn", "Zn", "O", "O", "O", "O", "O", "O", "O", "Zn", "Zn", "Zn", "Zn", "Zn", "Zn", "Zn", "O", "O", "O", "O", "O", "O", "O", "Zn", "Zn", "Zn", "Zn", "Zn", "Zn", "Zn", "O", "O", "O", "O", "O", "O", "O", "Zn", "Zn", "Zn", "Zn", "Zn", "Zn", "Zn", "O", "O", "O", "O", "O", "O", "O", "Zn", "Zn", "Zn", "Zn", "Zn", "Zn", "Zn", "O", "O", "O", "O", "O", "O", "O", "Zn", "Zn", "Zn", "Zn", "Zn", "Zn", "Zn", "Zn", "Zn", "Zn", "Zn", "O", "O", "O", "O", "O", "O", "O", "Zn", "Zn", "Zn", "Zn", "Zn", "Zn", "Zn", "Zn", "O", "O", "O", "O", "O", "Ga", "Ga", "Ga", "Ga", "Ga", "Ga", "Ga", "Ga", "Co", "Co", "Co", "Co", "Co", "Co", "Co", "Co", "Ga", "Ga", "Ga", "Ga", "Ga", "Ga", "Ga", "Ga", "Co", "Co", "Co", "Co", "Co", "Co", "Co", "Co", "Ga", "Ga", "Ga", "Ga", "Ga", "Ga", "Ga", "Ga", "Co", "Co", "Co", "Co", "Co", "Co", "Co", "Co"], "cartesian_positions_angstrom": [[-4.855, 2.838, -15.668], [-1.996, 2.84, -15.635], [-7.71, 2.842, -15.634], [-7.697, 0.034, -15.594], [-2.01, 0.037, -15.596], [-10.521, 0.036, -15.578], [-10.518, 2.843, -15.578], [-4.855, 0.037, -15.51], [-6.292, 1.502, -14.208], [-3.418, 1.504, -14.208], [-3.423, 4.176, -14.206], [-6.285, -1.434, -14.203], [-0.611, 1.446, -14.08], [-0.617, 4.239, -14.079], [-9.091, -1.371, -14.079], [-9.099, 1.447, -14.079], [-4.854, 2.814, -12.789], [-7.258, 0.04, -12.714], [-2.45, 0.042, -12.715], [-1.986, 2.84, -12.716], [-7.722, 2.842, -12.717], [-10.675, 2.844, -12.688], [-10.369, 0.039, -12.69], [-4.856, 2.812, -10.828], [-6.626, 0.006, -10.824], [-3.084, 0.006, -10.825], [-1.69, 2.807, -10.772], [-8.02, 2.807, -10.772], [-9.864, -0.003, -10.765], [-11.181, 2.802, -10.764], [-4.855, -0.87, -10.313], [-8.213, -0.953, -10.096], [-1.498, 4.657, -10.096], [-3.283, 1.846, -10.101], [-6.428, 1.846, -10.1], [-0.102, 1.829, -10.066], [-9.608, 1.829, -10.066], [-4.856, -0.912, -8.309], [-8.117, -0.939, -8.156], [-1.596, 4.671, -8.156], [-6.46, 1.872, -8.16], [-3.252, 1.872, -8.161], [-0.023, 1.859, -8.128], [-9.688, 1.859, -8.128], [-6.46, -0.014, -7.543], [-3.252, -0.014, -7.544], [-4.856, 2.857, -7.537], [-8.071, 2.804, -7.483], [-1.642, 2.803, -7.483], [-9.731, -0.013, -7.478], [-11.317, 2.792, -7.478], [-9.717, -0.004, -5.526], [-6.47, -0.003, -5.575], [-8.087, 2.805, -5.529], [-3.245, -0.003, -5.575], [-4.858, 2.818, -5.571], [0.001, -0.004, -5.526], [-1.628, 2.805, -5.529], [-0.006, 1.87, -4.892], [-8.085, -0.93, -4.897], [-9.71, 1.87, -4.892], [-4.858, -0.932, -4.898], [-6.463, 1.864, -4.904], [-1.63, 4.679, -4.898], [-3.252, 1.864, -4.905], [0.0, 1.87, -2.929], [-8.097, -0.935, -2.929], [-9.716, 1.87, -2.929], [-4.858, -0.935, -2.929], [-6.478, 1.87, -2.929], [-1.619, 4.675, -2.929], [-3.239, 1.87, -2.929], [-9.716, 0.0, -2.296], [-6.478, 0.0, -2.296], [-8.097, 2.805, -2.296], [-3.239, 0.0, -2.296], [-4.858, 2.805, -2.296], [0.0, 0.0, -2.296], [-1.619, 2.805, -2.296], [-9.716, 0.0, -0.316], [-6.478, 0.0, -0.316], [-8.097, 2.805, -0.316], [-3.239, 0.0, -0.316], [-4.858, 2.805, -0.316], [0.0, 0.0, -0.316], [-1.619, 2.805, -0.316], [0.0, 1.87, 0.316], [-8.097, -0.935, 0.316], [-9.716, 1.87, 0.316], [-4.858, -0.935, 0.316], [-6.478, 1.87, 0.316], [-1.619, 4.675, 0.316], [-3.239, 1.87, 0.316], [0.0, 1.87, 2.296], [-8.097, -0.935, 2.296], [-9.716, 1.87, 2.296], [-4.858, -0.935, 2.296], [-6.478, 1.87, 2.296], [-1.619, 4.675, 2.296], [-3.239, 1.87, 2.296], [-9.716, 0.0, 2.929], [-6.478, 0.0, 2.929], [-8.097, 2.805, 2.929], [-3.239, 0.0, 2.929], [-4.858, 2.805, 2.929], [0.0, 0.0, 2.929], [-1.619, 2.805, 2.929], [-9.715, 0.016, 4.919], [-6.508, -0.027, 4.886], [-8.144, 2.81, 4.921], [-3.227, -0.01, 4.901], [-4.861, 2.796, 4.932], [0.022, 0.018, 4.921], [-1.583, 2.799, 4.906], [0.032, 1.876, 5.572], [-8.122, -0.932, 5.554], [-9.738, 1.854, 5.603], [-4.874, -0.906, 5.468], [-6.529, 1.844, 5.44], [-1.588, 4.672, 5.483], [-3.199, 1.867, 5.468], [-8.107, 2.797, 8.107], [-1.561, 2.83, 8.198], [-3.222, -0.034, 8.005], [-4.906, 2.797, 7.756], [-11.29, -0.911, 7.572], [-8.092, -0.953, 7.545], [-4.88, -0.875, 7.461], [-3.189, 1.857, 7.468], [-6.549, 1.797, 7.416], [-1.595, 4.68, 7.461], [-9.776, 1.823, 7.619], [-6.503, -0.026, 8.22], [-11.396, -2.754, 8.184], [-9.676, -0.093, 8.366], [-4.719, -1.097, 10.526], [-3.158, 2.061, 10.031], [-6.82, 2.125, 10.18], [-1.586, 4.071, 10.388], [-9.445, 2.116, 10.127], [-11.385, 2.626, 10.194], [-6.225, 0.182, 10.213], [-5.003, 2.798, 9.706], [-3.089, 0.027, 10.103], [-9.416, 0.173, 10.293], [-8.681, 2.993, 12.312], [-11.508, -2.568, 12.112], [-8.864, 0.077, 12.103], [-11.566, 0.123, 12.311], [-3.099, 2.931, 12.347], [-6.098, 0.239, 12.222], [-6.012, 2.971, 12.459], [-3.065, 0.284, 12.223], [-1.613, 1.526, 13.701], [-7.45, -1.155, 13.7], [-1.624, 4.432, 13.475], [-4.553, 4.47, 13.45], [-4.54, 1.546, 13.712], [-7.424, 1.519, 13.719], [-10.187, -1.242, 13.684], [-10.155, 1.585, 13.629], [-3.1, 3.011, 15.078], [-11.624, 0.202, 15.123], [-8.81, 0.185, 15.18], [-3.098, 0.141, 15.112], [-5.931, 0.158, 15.15], [-5.94, 2.998, 15.134], [-8.77, 2.971, 15.163], [-11.607, -2.67, 15.131], [-4.519, 4.377, 16.582], [-7.364, -1.226, 16.593], [-10.204, -1.233, 16.594], [-1.68, 1.573, 16.568], [-4.503, 1.582, 16.569], [-7.354, 1.575, 16.598], [-10.204, 1.578, 16.604], [-1.702, 4.378, 16.586], [-3.114, 2.977, 18.031], [-5.933, 2.975, 18.036], [-8.764, 2.974, 18.048], [-11.631, -2.637, 18.04], [-3.112, 0.175, 18.035], [-5.926, 0.178, 18.036], [-8.761, 0.178, 18.045], [-11.629, 0.177, 18.045], [-4.539, 4.378, 19.513], [-7.355, -1.224, 19.502], [-10.197, -1.216, 19.477], [-1.687, 1.59, 19.486], [-4.525, 1.58, 19.505], [-7.339, 1.572, 19.51], [-10.194, 1.56, 19.481], [-1.703, 4.366, 19.497]]}}, {"contact_face": "(100)", "contact_strains_percent": [-1.6, -5.3], "area_angstrom2": 45.4, "formula": "Co24Ga28O44Zn44", "electron_barrier_eV": null, "hole_barrier_eV": null, "interface_energy_J_per_m2": 1.12, "rough_electron_barrier_at_the_opposite_face_eV": null, "k_mesh": [6, 4, 1], "largest_force_eV_per_angstrom": 0.06, "relaxation_settled": true, "thickest_mixed_layer_angstrom": 0.0, "contact_atoms": 52, "contact_atoms_over_3.6_angstrom_from_the_semiconductors": 36, "structure_from_the_learned_potential": {"lattice_angstrom": [[0.0, 5.61, 0.0], [-8.097, -2.805, 0.0], [1.466, 3.01, 36.635]], "species": ["Ga", "Ga", "Ga", "Ga", "Ga", "Ga", "Co", "Co", "Co", "Co", "Co", "Co", "Ga", "Ga", "Ga", "Ga", "Ga", "O", "O", "O", "O", "O", "Zn", "Zn", "Zn", "Zn", "Zn", "O", "O", "O", "O", "O", "Zn", "Zn", "Zn", "Zn", "Zn", "O", "O", "O", "O", "O", "Zn", "Zn", "Zn", "Zn", "Zn", "O", "O", "O", "O", "O", "Zn", "Zn", "Zn", "Zn", "Zn", "O", "O", "O", "O", "O", "Zn", "Zn", "Zn", "Zn", "Zn", "O", "O", "O", "O", "O", "Zn", "Zn", "Zn", "Zn", "Zn", "O", "O", "O", "O", "O", "Zn", "Zn", "Zn", "Zn", "Zn", "Zn", "Zn", "Zn", "O", "O", "O", "O", "O", "Zn", "Zn", "Zn", "Zn", "Zn", "O", "O", "O", "O", "Zn", "Ga", "Ga", "Ga", "Ga", "Ga", "Co", "Co", "Co", "Co", "Co", "Co", "Ga", "Ga", "Ga", "Ga", "Ga", "Ga", "Co", "Co", "Co", "Co", "Co", "Co", "Ga", "Ga", "Ga", "Ga", "Ga", "Ga", "Co", "Co", "Co", "Co", "Co", "Co"], "cartesian_positions_angstrom": [[-3.234, 0.026, -15.719], [-0.512, 0.027, -15.663], [-5.958, 0.027, -15.664], [-5.937, 2.829, -15.633], [-0.532, 2.829, -15.632], [-3.234, 2.829, -15.572], [-4.593, -1.317, -14.211], [-1.876, 4.292, -14.21], [-4.591, 1.364, -14.203], [-1.88, 1.364, -14.2], [-7.285, 1.427, -14.083], [-7.281, -1.378, -14.083], [-3.237, 0.003, -12.751], [-5.586, 2.84, -12.712], [-0.886, 2.84, -12.711], [-6.011, 0.031, -12.688], [-0.462, 0.032, -12.689], [-4.976, 2.802, -10.825], [-1.495, 2.803, -10.824], [-3.237, -0.001, -10.799], [-6.392, -0.01, -10.768], [-0.082, -0.009, -10.769], [-3.237, 1.922, -10.272], [-6.552, 1.84, -10.084], [-8.019, -0.965, -10.082], [-1.665, 4.632, -10.077], [-4.81, -0.978, -10.076], [-3.236, 1.889, -8.283], [-6.487, 1.866, -8.147], [-8.083, -0.94, -8.145], [-4.845, -0.937, -8.143], [-1.628, 4.673, -8.144], [-4.84, 2.788, -7.518], [-3.237, 0.045, -7.519], [-1.635, 2.789, -7.518], [-6.467, -0.006, -7.478], [-0.007, 5.604, -7.478], [-6.475, 0.001, -5.531], [-3.239, 0.011, -5.564], [-4.853, 2.803, -5.563], [-0.002, 0.0, -5.532], [-1.624, 2.803, -5.563], [-0.006, 1.874, -4.891], [-4.85, -0.938, -4.897], [-6.472, 1.874, -4.891], [-1.628, 4.672, -4.897], [-3.239, 1.871, -4.889], [0.0, 1.87, -2.929], [-4.858, -0.935, -2.929], [-6.478, 1.87, -2.929], [-1.619, 4.675, -2.929], [-3.239, 1.87, -2.929], [-6.478, 0.0, -2.296], [-3.239, 0.0, -2.296], [-4.858, 2.805, -2.296], [0.0, 0.0, -2.296], [-1.619, 2.805, -2.296], [-6.478, 0.0, -0.316], [-3.239, 0.0, -0.316], [-4.858, 2.805, -0.316], [0.0, 0.0, -0.316], [-1.619, 2.805, -0.316], [0.0, 1.87, 0.316], [-4.858, -0.935, 0.316], [-6.478, 1.87, 0.316], [-1.619, 4.675, 0.316], [-3.239, 1.87, 0.316], [0.0, 1.87, 2.296], [-4.858, -0.935, 2.296], [-6.478, 1.87, 2.296], [-1.619, 4.675, 2.296], [-3.239, 1.87, 2.296], [-6.478, 0.0, 2.929], [-3.239, 0.0, 2.929], [-4.858, 2.805, 2.929], [0.0, 0.0, 2.929], [-1.619, 2.805, 2.929], [-6.476, 0.016, 4.936], [-3.233, -0.003, 4.905], [-4.865, 2.808, 4.958], [-0.001, -0.017, 4.94], [-1.629, 2.807, 4.94], [0.004, 1.862, 5.459], [-4.849, -0.913, 5.488], [-6.483, 1.872, 5.54], [-1.636, 4.683, 5.517], [-3.242, 1.843, 5.502], [-1.62, 2.817, 7.991], [-4.793, 2.871, 7.942], [-0.073, -0.018, 8.111], [-4.833, -0.881, 7.498], [-1.677, 4.692, 7.537], [-6.473, 1.882, 7.619], [0.016, 1.845, 7.466], [-3.245, 1.794, 7.519], [-6.464, -0.059, 8.08], [-3.269, -0.075, 8.358], [-6.247, 1.975, 10.03], [-2.848, 2.105, 10.044], [-0.468, 2.064, 10.06], [-6.84, 0.165, 10.09], [-4.6, 2.933, 10.042], [-3.306, 0.222, 10.333], [-7.903, -2.581, 10.153], [-1.797, 0.146, 11.993], [-4.352, 0.206, 12.016], [-1.756, 3.06, 12.165], [-7.122, 0.221, 12.091], [-4.464, 3.099, 12.034], [-7.297, 3.063, 12.136], [-5.791, 1.639, 13.371], [-5.798, -1.168, 13.455], [-3.137, 4.428, 13.585], [-0.411, 4.426, 13.562], [-3.138, 1.641, 13.544], [-0.42, 1.638, 13.548], [-1.774, 0.236, 15.027], [-4.482, 0.243, 15.023], [-4.483, 3.024, 15.03], [-7.147, 3.031, 15.022], [-7.147, 0.235, 15.02], [-1.774, 3.029, 15.057], [-5.818, 1.632, 16.52], [-0.413, 4.439, 16.516], [-3.123, 4.439, 16.523], [-5.818, -1.171, 16.506], [-0.415, 1.631, 16.521], [-3.125, 1.632, 16.534], [-4.475, 0.229, 18.004], [-7.169, 0.23, 18.006], [-1.768, 3.037, 18.006], [-4.468, 3.038, 18.008], [-7.161, 3.037, 18.002], [-1.768, 0.23, 18.004], [-5.818, 1.633, 19.489], [-0.416, 4.451, 19.476], [-3.121, 4.451, 19.477], [-5.818, -1.172, 19.487], [-0.415, 1.619, 19.478], [-3.121, 1.62, 19.479]]}, "structure_relaxed_in_r2scan": {"lattice_angstrom": [[0.0, 5.61, 0.0], [-8.097, -2.805, 0.0], [1.467, 3.013, 36.707]], "species": ["Ga", "Ga", "Ga", "Ga", "Ga", "Ga", "Co", "Co", "Co", "Co", "Co", "Co", "Ga", "Ga", "Ga", "Ga", "Ga", "O", "O", "O", "O", "O", "Zn", "Zn", "Zn", "Zn", "Zn", "O", "O", "O", "O", "O", "Zn", "Zn", "Zn", "Zn", "Zn", "O", "O", "O", "O", "O", "Zn", "Zn", "Zn", "Zn", "Zn", "O", "O", "O", "O", "O", "Zn", "Zn", "Zn", "Zn", "Zn", "O", "O", "O", "O", "O", "Zn", "Zn", "Zn", "Zn", "Zn", "O", "O", "O", "O", "O", "Zn", "Zn", "Zn", "Zn", "Zn", "O", "O", "O", "O", "O", "Zn", "Zn", "Zn", "Zn", "Zn", "Zn", "Zn", "Zn", "O", "O", "O", "O", "O", "Zn", "Zn", "Zn", "Zn", "Zn", "O", "O", "O", "O", "Zn", "Ga", "Ga", "Ga", "Ga", "Ga", "Co", "Co", "Co", "Co", "Co", "Co", "Ga", "Ga", "Ga", "Ga", "Ga", "Ga", "Co", "Co", "Co", "Co", "Co", "Co", "Ga", "Ga", "Ga", "Ga", "Ga", "Ga", "Co", "Co", "Co", "Co", "Co", "Co"], "cartesian_positions_angstrom": [[-3.237, 0.025, -15.73], [-0.52, 0.022, -15.673], [-5.954, 0.029, -15.676], [-5.938, 2.822, -15.644], [-0.537, 2.83, -15.642], [-3.238, 2.826, -15.582], [-4.592, -1.317, -14.209], [-1.889, 4.294, -14.206], [-4.58, 1.36, -14.2], [-1.889, 1.361, -14.198], [-7.285, 1.427, -14.088], [-7.286, -1.377, -14.098], [-3.238, -0.005, -12.743], [-5.578, 2.832, -12.725], [-0.895, 2.837, -12.724], [-6.021, 0.025, -12.698], [-0.453, 0.026, -12.698], [-4.981, 2.804, -10.824], [-1.494, 2.804, -10.824], [-3.238, -0.006, -10.785], [-6.393, -0.009, -10.762], [-0.082, -0.006, -10.761], [-3.238, 1.923, -10.291], [-6.552, 1.841, -10.082], [-8.022, -0.962, -10.08], [-1.66, 4.634, -10.074], [-4.815, -0.976, -10.073], [-3.237, 1.889, -8.287], [-6.489, 1.864, -8.142], [-8.082, -0.941, -8.141], [-4.846, -0.939, -8.136], [-1.628, 4.671, -8.136], [-4.838, 2.786, -7.524], [-3.237, 0.046, -7.526], [-1.637, 2.786, -7.523], [-6.467, -0.006, -7.48], [-0.008, 5.603, -7.48], [-6.476, -0.001, -5.525], [-3.24, 0.01, -5.56], [-4.853, 2.801, -5.558], [-0.003, -0.001, -5.525], [-1.626, 2.801, -5.558], [-0.007, 1.874, -4.897], [-4.85, -0.939, -4.903], [-6.472, 1.874, -4.896], [-1.629, 4.671, -4.903], [-3.24, 1.87, -4.894], [0.0, 1.87, -2.929], [-4.858, -0.935, -2.929], [-6.478, 1.87, -2.929], [-1.619, 4.675, -2.929], [-3.239, 1.87, -2.929], [-6.478, 0.0, -2.296], [-3.239, 0.0, -2.296], [-4.858, 2.805, -2.296], [0.0, 0.0, -2.296], [-1.619, 2.805, -2.296], [-6.478, 0.0, -0.316], [-3.239, 0.0, -0.316], [-4.858, 2.805, -0.316], [0.0, 0.0, -0.316], [-1.619, 2.805, -0.316], [0.0, 1.87, 0.316], [-4.858, -0.935, 0.316], [-6.478, 1.87, 0.316], [-1.619, 4.675, 0.316], [-3.239, 1.87, 0.316], [0.0, 1.87, 2.296], [-4.858, -0.935, 2.296], [-6.478, 1.87, 2.296], [-1.619, 4.675, 2.296], [-3.239, 1.87, 2.296], [-6.478, 0.0, 2.929], [-3.239, 0.0, 2.929], [-4.858, 2.805, 2.929], [0.0, 0.0, 2.929], [-1.619, 2.805, 2.929], [-6.47, 0.022, 4.921], [-3.23, -0.012, 4.89], [-4.87, 2.808, 4.944], [0.002, -0.026, 4.926], [-1.628, 2.808, 4.924], [0.007, 1.86, 5.453], [-4.846, -0.911, 5.494], [-6.482, 1.873, 5.564], [-1.635, 4.682, 5.534], [-3.24, 1.839, 5.492], [-1.62, 2.787, 8.002], [-4.764, 2.877, 7.941], [-0.082, -0.01, 8.129], [-4.832, -0.878, 7.495], [-1.678, 4.676, 7.545], [-6.462, 1.88, 7.646], [0.025, 1.835, 7.439], [-3.247, 1.777, 7.485], [-6.472, -0.078, 8.094], [-3.269, -0.068, 8.367], [-6.243, 1.971, 9.985], [-2.844, 2.117, 10.086], [-0.482, 2.093, 10.101], [-6.842, 0.169, 10.09], [-4.606, 2.941, 10.036], [-3.34, 0.229, 10.326], [-7.869, -2.556, 10.143], [-1.8, 0.157, 12.032], [-4.367, 0.198, 12.024], [-1.762, 3.067, 12.181], [-7.111, 0.221, 12.11], [-4.481, 3.102, 12.04], [-7.29, 3.056, 12.141], [-5.79, 1.644, 13.39], [-5.799, -1.17, 13.463], [-3.142, 4.431, 13.579], [-0.411, 4.428, 13.573], [-3.144, 1.641, 13.547], [-0.424, 1.642, 13.551], [-1.777, 0.24, 15.031], [-4.491, 0.238, 15.034], [-4.49, 3.03, 15.04], [-7.141, 3.038, 15.032], [-7.141, 0.232, 15.029], [-1.776, 3.028, 15.062], [-5.818, 1.633, 16.54], [-0.409, 4.441, 16.522], [-3.117, 4.442, 16.529], [-5.821, -1.17, 16.521], [-0.42, 1.632, 16.527], [-3.132, 1.632, 16.538], [-4.483, 0.223, 18.04], [-7.162, 0.222, 18.04], [-1.77, 3.035, 18.034], [-4.475, 3.045, 18.043], [-7.154, 3.045, 18.036], [-1.77, 0.232, 18.032], [-5.823, 1.634, 19.548], [-0.411, 4.453, 19.526], [-3.114, 4.453, 19.53], [-5.818, -1.171, 19.56], [-0.425, 1.618, 19.53], [-3.129, 1.619, 19.528]]}}], "notes_on_the_results": {"why_null": "Values of electron_barrier_eV, hole_barrier_eV, barrier_standard_error_eV, barrier_standard_error_is and rough_electron_barrier_at_the_opposite_face_eV that aren't known to be sound are left out.", "notes": ["the search could add or remove atoms at the chemical potentials given, as if from a reservoir, and the interface energy includes what that gained; had the two crystals been their only source, with pure elements left over, the same cells would give 1.30 J/m², or less if those elements reacted in turn", "the learned potential has no spin; in r²SCAN the moments were started parallel, and some may have turned over; no other start was tried, though another order may lie lower, and the real crystal may be antiferromagnetic or nonmagnetic"]}, "run_times": ["structure search with the learned potential PET-MAD, 5 runs (111 to 193 atoms): 530 to 1,273 s each on 16 vCPUs (AMD EPYC).", "r²SCAN single point in our DFT code, with no result: 11,609 s on 60 vCPUs (Intel Xeon).", "r²SCAN relaxation in our DFT code, 2 runs (140 to 193 atoms): 1,883 to 2,476 s each on 16 vCPUs (AMD EPYC, Intel Xeon).", "r²SCAN single point in our DFT code, 2 runs (140 to 193 atoms): 803 to 1,089 s each on 60 vCPUs (Intel Xeon).", "r²SCAN relaxation of the bulk contact, strained and unstrained, in our DFT code, 2 runs (2 atoms): 139 to 163 s each on 4 vCPUs (Intel Xeon)."]}